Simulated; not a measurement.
{"formula": "CaLa3GaSi3", "space_group": "Pmm2", "property": "magnetic moments under pressure", "method": {"name": "r²SCAN, from cells of slightly less and more volume with the shape and atoms relaxed, at 0 K", "program": "dft", "known_error": "In our tests of r²SCAN on three strongly magnetic metals, the net moment's fall with pressure was within 12% of the measured one in two of them, but three times too small in YFe₂, and in 29 crystals whose d ln m/d ln V was 1 or more, another meta-GGA found no magnetic order in half, and typically differed by a factor of two in the rest."}, "notes": ["The remaining notes are on the crystal's structure and ground state.", "r²SCAN can give a metal moments that are too large, or that the real one lacks, and can choose the wrong order."], "caution": "The crystal's structure or ground state is in some doubt; see the notes after the results.", "values": {"log_moment_slope_with_log_volume": 0.21, "hydrostatic_bulk_modulus_GPa": 61.9}, "structure": {"cell": {"a": 4.041, "b": 4.559, "c": 11.288}, "sites": [["Ca", "1a", 0, 0, 0], ["La", "1b", 0, 0.5, 0.4957], ["La", "1c", 0.5, 0, 0.277], ["La", "1d", 0.5, 0.5, 0.7788], ["Ga", "1d", 0.5, 0.5, 0.0649], ["Si", "1a", 0, 0, 0.7033], ["Si", "1b", 0, 0.5, 0.2035], ["Si", "1c", 0.5, 0, 0.572]], "relaxed_in": "r²SCAN", "starting_structure": "a calculated one, made by putting other elements into a structure from the Materials Project or the Crystallography Open Database and relaxing it with the learned potential PET-OMat"}, "ground_state": {"method": "r²SCAN", "program": "dft", "energy_above_hull_meV_per_atom": 32, "magnetic_order": "antiferromagnetic", "kind_of_order_is_decided_in_this_method": false}, "notes_on_the_results": {"notes": ["With 2% less and more volume (steps of 0.02 in ln V), and the shape and atoms relaxed, in the same magnetic order, the pressure changes by +1.29 and −1.19 GPa, which is a bulk modulus of 61.9 GPa. Each 1% of volume changes a by 0.33%, b by 0.29% and c by 0.38%.", "The integral of the spin density's size, which is 0.15 μB per atom, changes by −0.44% when squeezed and by +0.41% when stretched, so d ln m/d ln V is 0.21.", "The remaining notes are on the crystal's structure and ground state.", "The magnetic order is undecided, since the lowest states are too close to rank with confidence."]}, "run_times": {"this_property": ["r²SCAN relaxation in a fixed cell, 6 runs (16 atoms, 252 k-points, spin-polarised): from 69 s (1 step) to 8.0 min (4 steps) on 16 vCPUs, summing to 23 min."]}}